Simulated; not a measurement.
{"formula": "NiSi", "space_group": "Pnma", "property": "dilute substitutional solute", "of": {"solute": "P"}, "method": {"name": "r²SCAN supercell, relaxed in a fixed cell and corrected for its strain", "program": "dft", "known_error": "In pure non-magnetic metals, plain r²SCAN missed 22 measured heats of solution by 0.13 eV on average and up to 0.5, 32 changes of volume by 0.6 Å³ and up to 3.8, with transition metals' the worst, and 18 bindings with a vacancy by 0.07 eV and up to 0.2, and all three heats at saturation were 0.3 to 0.7 eV too high; no compound was checked."}, "notes": ["One atom of P took the place of one of Si or Ni in a supercell of 64 atoms that repeats every 10.1 Å, and the atoms were relaxed in the fixed cell. Each of two unlike sites was calculated.", "No site between the atoms was calculated. Each relaxation kept its starting symmetry, so a lower form with less would have been missed. Zero-point motion and the entropy of vibrations are left out."], "caution": "The crystal's structure or ground state is in some doubt; see the notes after the results.", "structure": {"cell": {"a": 5.104, "b": 3.354, "c": 5.558}, "sites": [["Ni", "4c", 0.0078, 0.25, 0.1888], ["Si", "4c", 0.1787, 0.25, 0.5841]], "relaxed_in": "r²SCAN", "starting_structure": "a measured one from the Crystallography Open Database"}, "values": {"replaces": "Si", "heat_of_solution_from_its_element_eV": -0.16, "chemical_potential_of_the_replaced_atom_for_that_heat_from_its_element_eV": -0.31, "heat_of_solution_at_saturation_eV": 0.18, "change_of_volume_Å3_per_solute_atom": -0.1}, "ground_state": {"method": "r²SCAN", "program": "dft", "energy_above_hull_meV_per_atom": 0, "magnetic_order": "none"}, "notes_on_the_results": {"notes": ["Its heat of solution on Si is −0.16 eV, counted from black P (space group Cmce; measured enthalpies start from red P or else from white P, which lies higher), so dissolving it gives off heat. That is for the growth of the host that favours the solute most, with a chemical potential, counted from the element at 0 K, of −0.31 eV for Si, in equilibrium with solid Ni₂Si from the Materials Project. It would be 2.21 eV on Ni, in the growth that favours each. At saturation the heat on Si is 0.18 eV, with chemical potentials, counted from the elements at 0 K, of −0.31 eV for P and −0.29 eV for Si, in equilibrium with solid Ni₅P₄ from the Materials Project and solid NiP₂ from the Materials Project. The higher that is, the less dissolves.", "Relaxing moves the nearest atoms: 6 Ni by 0.04 Å inwards on average; 2 Si by 0.03 Å outwards on average. By the cell's stress and the host's bulk modulus, each atom of P would hardly change the crystal's volume, by −0.1 Å³. No moment was put on the solute.", "The remaining notes are on the crystal's structure and ground state.", "Learned potentials relaxed some other structures of this formula and put them higher, and DFT didn't calculate them, so one may still be lower."]}, "run_times": {"this_property": ["Choice of a supercell: 2 s on 16 vCPUs (Intel Xeon).", "r²SCAN single point, 6 runs: from 8 s (8 atoms, 1,536 k-points) to 3.2 min (64 atoms, 192 k-points) on 16 vCPUs (AMD EPYC), summing to 8.9 min.", "r²SCAN single point (8 atoms, 1,536 k-points): 13 s on 4 vCPUs (AMD EPYC).", "r²SCAN relaxation in a fixed cell, 4 runs (64 atoms, 3×3×3 k-mesh): from 48 s (4 steps) to 80 s (7 steps) on 16 vCPUs (AMD EPYC), summing to 3.9 min.", "Together these used 3.4 vCPU-hours.", "Its runs, timed or not, include those on the perfect crystal, but not any shared ones behind its elements' energies and its competing phases."]}}